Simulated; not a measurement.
{"molecule": "FeCp(CO)2", "what": "How dicarbonyl(cyclopentadienyl)iron ionises, takes up an electron and breaks into ions, in the gas", "formula": "C7H5FeO2", "ligands": {"Cp": "cyclopentadienyl", "CO": "carbonyl"}, "about": "Each species is calculated as one molecule in vacuum, in its lowest form found. Molecules are chosen to fill series, and some have never been made.", "series": ["The ions of MCp(CO)2, in the gas", "The ions of Fe(CO)2X, in the gas", "The ions of FeCp(CO)ₙ, in the gas", "Ions by the loss of Cp from MCp(CO)2, in the gas", "Ions by the loss of X from Fe(CO)2X, in the gas", "Ions by the loss of Cp from FeCp(CO)ₙ, in the gas", "Ions by the loss of CO from MCp(CO)2, in the gas", "Ions by the loss of CO from Fe(CO)2X, in the gas"], "method": {"program": "PySCF 2.15.1, with density fitting. Our own code converges most of its orbitals, by direct minimisation, moves the atoms, and does some of its sums in a faster order.", "structures": "Relaxed in ωB97X-D3(BJ) and def2-TZVP (def2-SVP on C and H past 12 atoms), with core potentials beyond Kr, and with diffuse s and p functions for an anion. Differences of its forces gave the harmonic vibrations. Hirshfeld's charges and spins rest on spherical, spin-restricted Hartree–Fock atoms in their ground configurations, with fractional fillings.", "search": "A neutral's shapes, conformers and spins were searched with the learned potential OrbMol-v2, and then with DFT. Each ion was relaxed in its likely spins, first in def2-SVP, from the neutral's structure, from forms that the potential proposed and, with up to 8 atoms, from stretched and bent ones. It's the lowest form that any start reached, even if its bonds changed. Other isomers weren't searched for, and may lie lower.", "energies": "Differences of single points on those structures, with all electrons and scalar relativity (X2C), in x2c-TZVPPall with diffuse s, p and d functions (on H, x2c-TZVPall with a diffuse s). Each electronic state is the lowest found in ωB97X-D3(BJ), and the other methods start from it. Open shells are unrestricted, and so is a singlet where that was found to lower it. The main method is ωB97M-V, whose VV10 term is added after convergence, and B2GP-PLYP is a double hybrid. Each species has the spin that is lowest in ωB97M-V, unless all three other functionals put another lower. PBE0, and r²SCAN more so, tend to spread a hole or an extra electron too widely, which makes such ions too stable. An anion counts only if it holds its electron, in ωB97M-V and at its own structure, since the energy of one that doesn't depends on the basis.", "shared_terms": "Every method's value includes the same spin–orbit shift, from two-component X2C with Boettger's screening, in a split-valence basis, with 30% exact and 70% non-collinear Slater exchange, whose spin part is scaled where a transition metal's spin would otherwise change. In tests that scaling itself lowered a state by up to 0.14 eV (2% of an ionisation energy), and which states had it isn't recorded. The shift can also miss much of a degenerate level's lowering, which matters most in small radicals of heavy metals. Adiabatic values and thresholds are for 0 K, with the same unscaled zero-point energies. Vertical ones have none. An affinity is positive where the anion lies below the neutral.", "neutrals_whose_search_was_refined_in_PBE0-D3(BJ)_in_dft": ["FeCp(CO)2", "Fe(CO)2", "Cp", "CO"]}, "checks_against_measurements": ["On 24 measured vertical ionisation energies of transition metals' compounds (d⁰ and d¹⁰ halides and oxides, metallocenes and two carbonyls), ωB97M-V is off by a mean of 0.22 eV (2.3%), which passes the limit of 5% that was set beforehand, as do its trends. It had no case like this one, so this counts as unchecked.", "On 23 measured adiabatic ionisation energies of transition metals' compounds (small oxides, carbonyls, Cp compounds and three monofluorides), ωB97M-V is off by a mean of 0.22 eV (2.9%), which passes the limit of 5% that was set beforehand, as do its trends. Its mean signed error is -1.8%, and its largest is 0.68 eV. Its differences between related molecules are 16% off, and 37 of the 38 that are clearly not zero have the right sign. The other methods' mean errors are PBE0-D3(BJ) 2.4% on 23, r²SCAN-D4 2.7% on 23, B2GP-PLYP-D3(BJ) 7.1% on 23, CCSD(T) 1.7% on 14.", "On 36 measured adiabatic electron affinities of transition metals' compounds (mostly oxides and carbonyls, with only two halides), ωB97M-V is off by a mean of 0.20 eV (9.8%), which passes the limit of 12% that was set beforehand, as do its trends. It had no case like this one, so this counts as unchecked.", "On 14 measured vertical detachment energies (two thirds of them of metal halides' closed-shell anions), ωB97M-V is off by a mean of 0.13 eV (2.7%), but that is too few to judge. It gave no value for 1 more. Its mean signed error is -2.0%, and its largest is 0.22 eV. Its differences between related molecules are 17% off, and 5 of the 5 that are clearly not zero have the right sign. The other methods' mean errors are PBE0-D3(BJ) 11.1% on 14, r²SCAN-D4 15.0% on 14, B2GP-PLYP-D3(BJ) 5.4% on 14, CCSD(T) 1.2% on 14.", "On 16 measured thresholds of dissociative ionisation (of halomethanes, three hydrides and three carbonyls), ωB97M-V is off by a mean of 0.25 eV (2.1%), which passes the limit of 3% that was set beforehand, as do its trends. It had no case like this one, so this counts as unchecked.", "Vertical affinities and the other thresholds have no check of their own."], "check_of_the_search": "120 of these molecules, of up to 25 atoms, were drawn at random and calculated again from other starts, with twice the search. Of 63 main-group ones, 59 kept their ionisation energies and adiabatic affinity within 0.05 eV (about 0.5% of an ionisation energy), and in 1 a value changed by over 0.2 eV or only one search found the ion. Of 57 with a transition metal, 54 kept their ionisation energies and adiabatic affinity within 0.05 eV (about 0.5% of an ionisation energy), and in none a value changed by over 0.2 eV or only one search found the ion.", "check_in_a_second_code": "Psi4 1.11 repeated ωB97M-V's single points for 56 small molecules drawn at random, from its own first guess and with no search for the electronic state. Of 99 adiabatic ionisation energies and affinities, 88 agree within 0.02 eV (about 0.2% of an ionisation energy, or 1% of an affinity), and 9 differ by over 0.1 eV. In 8 of those Psi4's total energies are the higher, as they would be if it stopped in a higher state. The median difference is 0.3 meV. ", "doubts": ["Some of these results are doubtful; see the notes after them."], "ionisation": {"vertical_ionisation_energy": {"eV": {"ωB97M-V": 7.36, "PBE0-D3(BJ)": 7.39, "r²SCAN-D4": 7.64, "B2GP-PLYP-D3(BJ)": 7.76}, "agreement": "They agree on its sign, and span 0.40 eV (5% of ωB97M-V's).", "of_which_eV": {"spin–orbit": 0.0}}, "adiabatic_ionisation_energy": {"eV": {"ωB97M-V": 6.82, "PBE0-D3(BJ)": 7.0, "r²SCAN-D4": 7.4, "B2GP-PLYP-D3(BJ)": 7.51}, "agreement": "They agree on its sign, and span 0.69 eV (10% of ωB97M-V's).", "of_which_eV": {"zero-point": -0.01, "spin–orbit": 0.0}}, "the_ion's_relaxation_from_the_neutral's_structure_in_ωB97M-V_eV": -0.52, "the_orbital_that_is_emptied_in_ωB97M-V": {"percent_on": {"Fe 3d": 69, "C 2p": 19, "O 2p": 10}, "rms_radius_Å": 1.4, "without_that_electron_it_is_a": "triplet"}}, "attachment": {"vertical_electron_affinity": {"eV": {"ωB97M-V": 0.64, "PBE0-D3(BJ)": 0.68, "r²SCAN-D4": 0.92, "B2GP-PLYP-D3(BJ)": 2.23}, "agreement": "They agree on its sign, and span 1.59 eV (248% of ωB97M-V's).", "of_which_eV": {"spin–orbit": 0.0}}, "adiabatic_electron_affinity": {"eV": {"ωB97M-V": 1.02, "PBE0-D3(BJ)": 1.12, "r²SCAN-D4": 1.4, "B2GP-PLYP-D3(BJ)": 2.73}, "agreement": "They agree on its sign, and span 1.71 eV (168% of ωB97M-V's).", "of_which_eV": {"zero-point": 0.04, "spin–orbit": 0.0}}, "anion's_vertical_detachment_energy": {"eV": {"ωB97M-V": 1.27, "PBE0-D3(BJ)": 1.29, "r²SCAN-D4": 1.54, "B2GP-PLYP-D3(BJ)": 2.9}, "agreement": "They agree on its sign, and span 1.63 eV (128% of ωB97M-V's).", "of_which_eV": {"spin–orbit": 0.0}}, "the_ion's_relaxation_from_the_neutral's_structure_in_ωB97M-V_eV": -0.34, "the_extra_electron's_orbital_in_the_relaxed_anion_in_ωB97M-V": {"percent_on": {"Fe 3d": 84, "Fe 4s": 6, "C 2p": 6}, "rms_radius_Å": 1.1, "without_that_electron_it_is_a": "doublet"}}, "breaking": {"a_threshold_is": "The least energy that an electron has to bring, for two parts at rest in their lowest forms. An ion can appear later than that, since no barrier or rate of breaking is calculated, and attachment happens only at the molecule's resonances, which aren't calculated either. A negative threshold means that the step gives out energy. To break a bond into neutrals or an ion pair, an electron usually has to excite the molecule first, which can take several eV more than the energy given. Only the breaks that are listed were calculated, and another, such as one within a ligand or the loss of H2 or HX, may need less.", "breaks": [{"parts": [{"species": "Fe(CO)2", "name": "dicarbonyliron", "spins": {"Fe(CO)2": "triplet", "Fe(CO)2⁺": "quartet", "Fe(CO)2⁻": "doublet"}, "in_ωB97M-V_eV": {"adiabatic ionisation energy": 6.28, "adiabatic electron affinity": 0.87}}, {"species": "Cp", "name": "cyclopentadienyl radical", "spins": {"Cp": "doublet", "Cp⁺": "triplet", "Cp⁻": "singlet"}, "in_ωB97M-V_eV": {"adiabatic ionisation energy": 8.32, "adiabatic electron affinity": 1.78}}], "thresholds": [{"bond dissociation energy at 0 K": "FeCp(CO)2 → Fe(CO)2 + Cp", "eV": {"ωB97M-V": 3.83, "PBE0-D3(BJ)": 3.83, "r²SCAN-D4": 4.46, "B2GP-PLYP-D3(BJ)": 3.99}, "agreement": "They agree on its sign, and span 0.63 eV (16% of ωB97M-V's).", "of_which_eV": {"zero-point": -0.24, "spin–orbit": 0.0}}, {"dissociative ionisation": "e⁻ + FeCp(CO)2 → Fe(CO)2⁺ + Cp + 2 e⁻", "eV": {"ωB97M-V": 10.11, "PBE0-D3(BJ)": 10.24, "r²SCAN-D4": 11.1, "B2GP-PLYP-D3(BJ)": 10.82}, "agreement": "They agree on its sign, and span 0.99 eV (10% of ωB97M-V's).", "of_which_eV": {"zero-point": -0.23, "spin–orbit": 0.0}, "dissociation_energy_of_FeCp(CO)2⁺_into_these_in_ωB97M-V_eV": 3.29}, {"dissociative ionisation": "e⁻ + FeCp(CO)2 → Fe(CO)2 + Cp⁺ + 2 e⁻", "eV": {"ωB97M-V": 12.15, "PBE0-D3(BJ)": 12.08, "r²SCAN-D4": 12.66, "B2GP-PLYP-D3(BJ)": 12.18}, "agreement": "They agree on its sign, and span 0.58 eV (5% of ωB97M-V's).", "of_which_eV": {"zero-point": -0.16, "spin–orbit": 0.0}, "dissociation_energy_of_FeCp(CO)2⁺_into_these_in_ωB97M-V_eV": 5.33}, {"dissociative attachment": "e⁻ + FeCp(CO)2 → Fe(CO)2⁻ + Cp", "eV": {"ωB97M-V": 2.96, "PBE0-D3(BJ)": 2.8, "r²SCAN-D4": 3.24, "B2GP-PLYP-D3(BJ)": 3.84}, "agreement": "They agree on its sign, and span 1.04 eV (35% of ωB97M-V's).", "of_which_eV": {"zero-point": -0.25, "spin–orbit": 0.0}, "dissociation_energy_of_FeCp(CO)2⁻_into_these_in_ωB97M-V_eV": 3.98}, {"dissociative attachment": "e⁻ + FeCp(CO)2 → Fe(CO)2 + Cp⁻", "eV": {"ωB97M-V": 2.05, "PBE0-D3(BJ)": 2.1, "r²SCAN-D4": 2.77, "B2GP-PLYP-D3(BJ)": 2.16}, "agreement": "They agree on its sign, and span 0.72 eV (35% of ωB97M-V's).", "of_which_eV": {"zero-point": -0.23, "spin–orbit": 0.0}, "dissociation_energy_of_FeCp(CO)2⁻_into_these_in_ωB97M-V_eV": 3.07}, {"ion pair": "e⁻ + FeCp(CO)2 → Fe(CO)2⁺ + Cp⁻ + e⁻", "eV": {"ωB97M-V": 8.33, "PBE0-D3(BJ)": 8.51, "r²SCAN-D4": 9.41, "B2GP-PLYP-D3(BJ)": 8.99}, "agreement": "They agree on its sign, and span 1.08 eV (13% of ωB97M-V's).", "of_which_eV": {"zero-point": -0.23, "spin–orbit": 0.0}}]}, {"parts": [{"species": "FeCp(CO)", "name": "carbonyl(cyclopentadienyl)iron", "spins": {"FeCp(CO)": "quartet", "FeCp(CO)⁺": "quintet", "FeCp(CO)⁻": "triplet"}, "in_ωB97M-V_eV": {"adiabatic ionisation energy": 6.94, "adiabatic electron affinity": 0.55}}, {"species": "CO", "name": "carbon monoxide", "spins": {"CO": "singlet", "CO⁺": "doublet"}, "in_ωB97M-V_eV": {"adiabatic ionisation energy": 14.21}, "notes": ["No form of CO⁻ was found that holds its electron and lies less than 1 eV above CO, in ωB97X-D3(BJ) and without zero-point energy."]}], "thresholds": [{"bond dissociation energy at 0 K": "FeCp(CO)2 → FeCp(CO) + CO", "eV": {"ωB97M-V": 1.16, "PBE0-D3(BJ)": 1.34, "r²SCAN-D4": 1.97, "B2GP-PLYP-D3(BJ)": 2.27}, "agreement": "They agree on its sign, and span 1.11 eV (96% of ωB97M-V's).", "of_which_eV": {"zero-point": -0.14, "spin–orbit": 0.0}}, {"dissociative ionisation": "e⁻ + FeCp(CO)2 → FeCp(CO)⁺ + CO + 2 e⁻", "eV": {"ωB97M-V": 8.11, "PBE0-D3(BJ)": 8.4, "r²SCAN-D4": 9.38, "B2GP-PLYP-D3(BJ)": 9.11}, "agreement": "They agree on its sign, and span 1.27 eV (16% of ωB97M-V's).", "of_which_eV": {"zero-point": -0.17, "spin–orbit": 0.0}, "dissociation_energy_of_FeCp(CO)2⁺_into_these_in_ωB97M-V_eV": 1.29}, {"dissociative ionisation": "e⁻ + FeCp(CO)2 → FeCp(CO) + CO⁺ + 2 e⁻", "eV": {"ωB97M-V": 15.38, "PBE0-D3(BJ)": 15.31, "r²SCAN-D4": 15.8, "B2GP-PLYP-D3(BJ)": 16.29}, "agreement": "They agree on its sign, and span 0.98 eV (6% of ωB97M-V's).", "of_which_eV": {"zero-point": -0.13, "spin–orbit": 0.0}, "dissociation_energy_of_FeCp(CO)2⁺_into_these_in_ωB97M-V_eV": 8.56}, {"dissociative attachment": "e⁻ + FeCp(CO)2 → FeCp(CO)⁻ + CO", "eV": {"ωB97M-V": 0.62, "PBE0-D3(BJ)": 0.77, "r²SCAN-D4": 1.11, "B2GP-PLYP-D3(BJ)": 1.35}, "agreement": "They agree on its sign, and span 0.73 eV (118% of ωB97M-V's).", "of_which_eV": {"zero-point": -0.2, "spin–orbit": 0.0}, "dissociation_energy_of_FeCp(CO)2⁻_into_these_in_ωB97M-V_eV": 1.64}, {"ion pair": "e⁻ + FeCp(CO)2 → FeCp(CO)⁻ + CO⁺ + e⁻", "eV": {"ωB97M-V": 14.83, "PBE0-D3(BJ)": 14.75, "r²SCAN-D4": 14.94, "B2GP-PLYP-D3(BJ)": 15.38}, "agreement": "They agree on its sign, and span 0.63 eV (4% of ωB97M-V's).", "of_which_eV": {"zero-point": -0.19, "spin–orbit": 0.0}}]}], "notes": ["In ωB97M-V the lowest dissociative ionisation here is e⁻ + FeCp(CO)2 → FeCp(CO)⁺ + CO + 2 e⁻, at 8.11 eV. It's the lowest in the other methods too.", "In ωB97M-V the lowest dissociative attachment here is e⁻ + FeCp(CO)2 → FeCp(CO)⁻ + CO, at 0.62 eV. It's the lowest in the other methods too."]}, "structures": [{"species": "FeCp(CO)2", "spin": "doublet", "⟨S²⟩_in_ωB97M-V": 0.77, "in_ωB97X-D3(BJ)": {"parts": [{"part": "Fe", "count": 1, "Hirshfeld_charge_e": 0.05, "Hirshfeld_spin": 1.01}, {"part": "Cp", "count": 1, "distances_Å": {"Fe–C": [2.114, 2.114, 2.14, 2.141, 2.144]}, "Hirshfeld_charge_e": 0.03, "Hirshfeld_spin": 0.02}, {"part": "CO", "count": 2, "distances_Å": {"Fe–C": 1.78}, "Hirshfeld_charge_e": -0.04, "Hirshfeld_spin": -0.02}], "angles_degrees": {"C–Fe–C": [95], "C–Fe–Cp": [129]}, "zero_point_energy_eV": 2.791, "atoms_Å": "Fe 0.000 0.000 0.000; C 1.123 -0.117 1.819; C -0.219 -0.607 2.013; C -0.397 -1.744 1.182; C 0.787 -1.917 0.417; C 1.740 -0.921 0.839; H 1.570 0.734 2.331; H -0.948 -0.206 2.717; H -1.309 -2.335 1.092; H 0.966 -2.699 -0.321; H 2.752 -0.805 0.453; C 0.543 0.175 -1.686; O 0.957 0.281 -2.749; C -0.624 1.662 0.134; O -0.979 2.744 0.264"}}, {"species": "FeCp(CO)2⁺", "spin": "triplet", "⟨S²⟩_in_ωB97M-V": 2.05, "spins_relaxed": ["singlet", "triplet", "quintet"], "electronic_energies_of_other_low_spins_over_this_one_eV": {"singlet": {"ωB97M-V": 0.29, "PBE0-D3(BJ)": 0.34, "r²SCAN-D4": 0.11, "B2GP-PLYP-D3(BJ)": 0.4, "note": "This is a mixture of spins (⟨S²⟩ is 0.19 in ωB97M-V), so the pure singlet's gap may differ much."}}, "starts_relaxed": {"by the learned potential": 66, "by DFT": 6}, "in_ωB97X-D3(BJ)": {"parts": [{"part": "Fe", "count": 1, "Hirshfeld_charge_e": 0.23, "Hirshfeld_spin": 1.91}, {"part": "Cp", "count": 1, "distances_Å": {"Fe–C": [2.119, 2.123, 2.126, 2.128, 2.192]}, "Hirshfeld_charge_e": 0.37, "Hirshfeld_spin": 0.02}, {"part": "CO", "count": 2, "distances_Å": {"Fe–C": 1.915}, "Hirshfeld_charge_e": 0.2, "Hirshfeld_spin": 0.03}], "angles_degrees": {"C–Fe–C": [104], "C–Fe–Cp": [128]}, "zero_point_energy_eV": 2.777, "atoms_Å": "Fe 0.000 0.000 0.000; C 0.999 -0.270 1.853; C -0.378 -0.690 1.977; C -0.592 -1.794 1.112; C 0.606 -2.002 0.384; C 1.605 -1.076 0.870; H 1.470 0.535 2.418; H -1.112 -0.262 2.661; H -1.531 -2.331 0.974; H 0.767 -2.765 -0.379; H 2.639 -1.020 0.527; C 0.384 -0.065 -1.875; O 0.639 -0.142 -2.967; C -0.962 1.643 0.218; O -1.524 2.600 0.395"}}, {"species": "FeCp(CO)2⁻", "spin": "singlet", "spins_relaxed": ["singlet", "triplet"], "electronic_energies_of_other_low_spins_over_this_one_eV": {"triplet": {"ωB97M-V": 0.64, "PBE0-D3(BJ)": 0.56, "r²SCAN-D4": 0.9, "B2GP-PLYP-D3(BJ)": 2.99, "note": "This is a mixture of spins (⟨S²⟩ is 2.46 in ωB97M-V), so the pure triplet's gap may differ much."}}, "starts_relaxed": {"by the learned potential": 44, "by DFT": 4}, "in_ωB97X-D3(BJ)": {"parts": [{"part": "Fe", "count": 1, "Hirshfeld_charge_e": -0.11}, {"part": "Cp", "count": 1, "distances_Å": {"Fe–C": [2.088, 2.091, 2.105, 2.109, 2.109]}, "Hirshfeld_charge_e": -0.33}, {"part": "CO", "count": 2, "distances_Å": {"Fe–C": 1.722}, "Hirshfeld_charge_e": -0.28}], "angles_degrees": {"C–Fe–C": [90], "C–Fe–Cp": [135]}, "zero_point_energy_eV": 2.755, "atoms_Å": "Fe 0.000 0.000 0.000; C 0.953 -0.262 1.863; C -0.420 -0.675 1.935; C -0.625 -1.740 1.007; C 0.620 -1.964 0.344; C 1.597 -1.060 0.880; H 1.413 0.536 2.447; H -1.181 -0.234 2.580; H -1.557 -2.278 0.835; H 0.798 -2.694 -0.447; H 2.641 -0.990 0.575; C 0.204 0.108 -1.706; O 0.353 0.160 -2.870; C -0.800 1.525 -0.007; O -1.348 2.563 0.014"}}], "notes_on_the_results": {"doubts": ["The double hybrid lies 1.36 eV outside the other functionals' range for the anion's vertical detachment energy (and over 0.6 eV for the vertical electron affinity, the adiabatic electron affinity and 1 threshold). Either side may be wrong, as where one determinant describes a species badly.", "In the reference determinant of B2GP-PLYP-D3(BJ), FeCp(CO)2 is a mixture of spins (⟨S²⟩ is 1.00, against 0.75 for a pure doublet), which makes B2GP-PLYP-D3(BJ) less sure.", "In the reference determinant of B2GP-PLYP-D3(BJ), Fe(CO)2 is a mixture of spins (⟨S²⟩ is 2.42, against 2.00 for a pure triplet), which makes B2GP-PLYP-D3(BJ) less sure.", "The methods disagree on the spin of Fe(CO)2⁻: the quartet is lower in r²SCAN-D4, by up to 0.31 eV. The relaxed Fe(CO)2⁻ is taken as the doublet in every method.", "In ωB97M-V, Fe(CO)2⁻ is a mixture of spins (⟨S²⟩ is 2.08, against 0.75 for a pure doublet), and no energy is corrected for that.", "In the reference determinant of B2GP-PLYP-D3(BJ), FeCp(CO) is a mixture of spins (⟨S²⟩ is 4.20, against 3.75 for a pure quartet), which makes B2GP-PLYP-D3(BJ) less sure.", "The methods disagree on the spin of FeCp(CO)⁺: the triplet is lower in r²SCAN-D4, by up to 0.03 eV. The relaxed FeCp(CO)⁺ is taken as the quintet in every method.", "In ωB97M-V, FeCp(CO)⁻ is a mixture of spins (⟨S²⟩ is 2.39, against 2.00 for a pure triplet), and no energy is corrected for that.", "In the reference determinant of B2GP-PLYP-D3(BJ), FeCp(CO)2 at the anion's structure is a mixture of spins (⟨S²⟩ is 1.12, against 0.75 for a pure doublet), which makes B2GP-PLYP-D3(BJ) less sure."]}, "run_times": ["ωB97X-D3(BJ) relaxations of a neutral species, with its vibrations, and its single points in four functionals and with spin–orbit coupling, and its ions at that structure, its Hartree–Fock orbitals and its dipole in small fields, in PySCF, 2 runs (13 to 15 atoms): 2,529 to 2,605 s each on 8 vCPUs (AMD EPYC).", "search over the ions' shapes, conformers and spins, with the learned potential OrbMol-v2, 4 runs (5 to 15 atoms): 21 to 206 s each on 4 vCPUs (AMD EPYC).", "ωB97X-D3(BJ) relaxations of a cation, with its vibrations, and its single points in four functionals and with spin–orbit coupling, in PySCF, 2 runs (13 to 15 atoms): 1,836 to 4,004 s each on 8 vCPUs (AMD EPYC).", "ωB97X-D3(BJ) relaxations of an anion, with its vibrations, and its single points in four functionals and with spin–orbit coupling, in PySCF, 2 runs (13 to 15 atoms): 2,439 to 2,740 s each on 8 vCPUs (AMD EPYC).", "ωB97X-D3(BJ) relaxations of a neutral species, with its vibrations, and its single points in four functionals and with spin–orbit coupling, and its ions at that structure, its Hartree–Fock orbitals and its dipole in small fields, in PySCF, 3 runs (2 to 10 atoms): 21 to 903 s each on 4 vCPUs (AMD EPYC).", "ωB97X-D3(BJ) relaxations of a cation, with its vibrations, and its single points in four functionals and with spin–orbit coupling, in PySCF, 3 runs (2 to 10 atoms): 26 to 600 s each on 4 vCPUs (AMD EPYC).", "ωB97X-D3(BJ) relaxations of an anion, with its vibrations, and its single points in four functionals and with spin–orbit coupling, in PySCF, 2 runs (5 to 10 atoms): 441 to 988 s each on 4 vCPUs (AMD EPYC).", "search over shapes, conformers and spins, with the learned potential OrbMol-v2 (13 atoms): 100 s on 4 vCPUs (AMD EPYC).", "ωB97X-D3(BJ) relaxations of an anion, in PySCF (2 atoms): 14 s on 4 vCPUs (AMD EPYC)."]}